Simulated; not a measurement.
{"formula": "Th2Au", "space_group": "I4/mcm", "property": "surface energy and work function", "of": {"face": "(1 1 0)", "terminations": ["2 Th, with Th at 1.66 Å beneath it as cut", "Th, with 2 Au at 0.98 Å beneath it as cut"]}, "method": {"name": "r²SCAN on a slab", "program": "dft", "known_error": "In our r²SCAN tests, work functions were 0.2 eV too low on average and up to 0.7 (37 faces of 16 crystals), and five elements' mean surface energies within 21% of measurement; compounds' are untested."}, "notes": ["The surface stress is rough: in our test on one face of a metal, it went from 0.8 to 1.9 N/m with the mesh and the thickness.", "The cut breaks 28.3 Th–Th (3.32 to 3.98 Å) and 12.6 Th–Au (3.19 Å) bonds per nm², for the two new faces together.", "The slab's two sides differ, so its energy and stress are their means, and any pair of numbers is in the order of the terminations.", "The slab is bare and stoichiometric. A learned potential (PET-OMat) chose its cut and starting positions, from which r²SCAN relaxed it, with its middle held. A reconstruction may have been missed, and no other thickness was tried.", "The values leave out spin–orbit coupling."], "values": {"mean_surface_energy_J_per_m2": 1.35, "work_function_eV": [2.91, 3.19], "mean_tensile_surface_stress_averaged_over_directions_N_per_m": 1.1, "outer_atoms_move_out_from_slab_middle_A": [{"Th": -0.18}, {"Th": -0.29}]}, "structure": {"cell": {"a": 7.461, "c": 6.03}, "sites": [["Th", "8h", 0.1573, 0.6573, 0], ["Au", "4a", 0, 0, 0.25]], "relaxed_in": "r²SCAN", "starting_structure": "a measured one from the Crystallography Open Database", "slab": {"atoms": 18, "thickness_A": 15.8, "surface_cell": {"a": 6.03, "b": 6.08, "gamma": 60.3}}}, "ground_state": {"method": "r²SCAN", "program": "dft", "energy_above_hull_meV_per_atom": 0, "magnetic_order": "none"}, "notes_on_the_results": {"notes": ["Another cut of this face gives 1.36 J/m², as the mean of its two sides.", "Another cut of this face gives 1.36 J/m²."]}, "run_times": {"this_property": ["The learned potential PET-OMat, first guess at the structure, which DFT may not use (6 atoms): 10 s on 4 vCPUs (AMD EPYC).", "The learned potential PET-OMat, screening and relaxations of candidate slabs, 3 runs (at most 112 atoms): from 27 s (1 face) to 2.9 min (13 faces) on 16 vCPUs, summing to 3.8 min.", "r²SCAN relaxation in a fixed cell, 5 runs (cell with vacuum): from 32 s (18 atoms, 36 k-points, 6 steps) to 3.8 min (36 atoms, 24 k-points, 6 steps) on 16 vCPUs (AMD EPYC), summing to 8.8 min.", "r²SCAN single point, 6 runs: from 32 s (18 atoms, 81 k-points, cell with vacuum) to 3.4 min (36 atoms, 54 k-points, cell with vacuum) on 16 vCPUs, summing to 9.5 min.", "r²SCAN single point, 3 runs (6 atoms): from 47 s (1,053 k-points) to 1.7 min (1,242 k-points) on 4 vCPUs (AMD EPYC), summing to 3.4 min.", "Together these used 6.1 vCPU-hours.", "These runs were for 5 cuts of its faces together."]}}